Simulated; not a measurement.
{"material": "amorphous SiO₂/largely crystalline HfO₂ with an oxide layer of 50% Ba and 50% W", "family": "dipole layers between amorphous silica and largely crystalline hafnia", "design": {"dopant": "Ba", "codopant": "W", "share": 50}, "added_cations_1e14_per_cm2": {"Ba": 3.63, "W": 3.63}, "method": "Learned potentials made this structure. NEP89 quenched the two films, and PET-MAD relaxed them, and then, with every mass set to 25 u, melted the middle of the stack at 5000 K, held it at 3200 K for 4.5 ps, cooled it to 1400 K in 9 ps and then to 100 K, and relaxed it. r²SCAN at 500 eV (PAW, Γ point, dipole correction) then relaxed it for up to 12 steps, towards 0.12 eV/Å. Atoms tagged 0 stayed where the potentials put them, and those tagged 2 moved as one body. The undoped stacks' and crystalline oxides' values were calculated beforehand in the DFT code, with the same PAW files. A threshold shift is the vacuum step of a blank, which is the same stack with a layer of HfO₂, less this stack's.", "check_against_measurements": "This method missed its check: for six elements, differences between mean shifts were 0.32 V off, where 0.25 was allowed and predicting no change gives 0.44. That supports a large change's direction, and not its size. The other quantities are unchecked. No measured shift was compared for Ba. No measured shift was compared for W.", "limits": "There is no silicon channel, gate metal or fixed charge, and the layer was put at the interface by hand. The potentials have no explicit long-range electrostatics. PET-MAD's energies favour large dipoles more than r²SCAN's do, so it probably exaggerates differences between layers. The slab's free faces can set its gap. The melt's height is fixed by an assumed volume for each oxide, which the added thickness mostly repeats.", "note": "This is one small glass. Its step scatters from glass to glass by 0.6 to 1.2 V, depending on the layer, so only the mean of many is a prediction. A state's shares are as the DFT code divides it among the atoms, and another division would give other shares.", "zero_of_the_shifts": "The blank only adds HfO₂ to HfO₂, which should shift nothing, yet its vacuum step lies 0.26 ± 0.05 V from that of the stack with no layer, for an unknown cause. So the zero of these shifts is unsure by about that much, and those from the blank were mostly more negative than the measured ones.", "threshold_shift_of_all_cells_V": {"mean": -0.804, "standard_error": 0.086, "cells": 128, "mean_from_the_stack_with_no_layer": -0.54}, "r2SCAN": {"vacuum_step_hafnia_less_silica_eV": -0.905, "slab_gap_eV": 3.303, "highest_filled_state_shares": {"O": 0.95, "Si": 0.0, "Hf": 0.05, "W": 0.0, "Ba": 0.0}, "lowest_empty_state_shares": {"O": 0.43, "Si": 0.01, "Hf": 0.01, "W": 0.55, "Ba": 0.01}, "threshold_shift_V": -0.735, "largest_force_left_eV_per_angstrom": 0.073, "dopants": {"Ba": {"effective_coordination_number": 5.21, "oxygen_bond_angstrom": 2.638, "share_of_its_oxygens_on_Si": 0.21, "share_of_its_oxygens_on_Hf": 0.37}, "W": {"effective_coordination_number": 3.82, "oxygen_bond_angstrom": 1.785, "share_of_its_oxygens_on_Si": 0.19, "share_of_its_oxygens_on_Hf": 0.31}}, "Si_O_Si_bridges": 45, "oxygens_on_one_Si": 6, "O_O_bonds": 0}, "HSE06_on_that_structure": {"vacuum_step_hafnia_less_silica_eV": -0.956, "slab_gap_eV": 4.39}, "structure_from_the_learned_potentials": {"cell_angstrom": [10.5, 10.5, 30.0], "elements": "O O Si O Si O Si O O O O Si O Si O O Si O O O O O O Si O O O O Si O O O Si Si Si O O Si O O Si O Si O O Si Si O O Si O Si Si O Si Si O O O O O O O O O O O Si O O Si Si O O Hf Hf O O O Hf Hf O O O O Hf Hf O Hf O Hf Hf O O O O O O O Hf Hf O O O O O O O O O Hf Hf O O O Hf Hf O O Hf O Hf O O O O Hf O Hf Hf O Hf Hf O O O O O Hf O Hf O O O W O W O O O O O Ba O O O W O O O Ba Ba O Ba W O O O", "tags": "000011001110110101010000001100001000010110110011101011110100011001001010111221221112122122212111212211112111122112121222212221112221122212121221111111111111111111111111", "positions_angstrom": [[2.664, 7.051, 7.433], [5.564, 3.476, 7.905], [6.219, 0.589, 6.935], [2.446, 10.055, 8.845], [5.43, 4.3, 11.551], [5.91, 0.611, 10.363], [6.163, 3.412, 6.404], [1.375, 8.033, 5.4], [5.669, 0.476, 12.971], [6.709, 6.831, 10.015], [9.7, 8.434, 11.624], [8.824, 4.387, 7.222], [5.052, 5.871, 11.766], [6.018, 2.046, 13.398], [7.292, 1.156, 8.047], [0.38, 6.059, 11.853], [5.41, 6.345, 5.911], [4.08, 7.179, 9.748], [6.736, 7.254, 5.601], [0.299, 10.286, 10.085], [0.376, 8.959, 7.652], [8.032, 5.595, 7.902], [9.531, 3.603, 8.462], [0.558, 3.048, 8.484], [3.46, 4.846, 8.483], [6.916, 9.828, 6.2], [5.088, 3.247, 12.795], [8.157, 2.12, 10.456], [0.179, 8.973, 6.054], [4.008, 6.889, 5.217], [3.392, 2.081, 8.505], [5.607, 4.732, 5.587], [9.948, 5.255, 12.95], [7.649, 8.38, 6.392], [3.836, 6.4, 8.36], [9.908, 4.815, 6.082], [5.872, 1.86, 5.938], [9.546, 9.919, 11.025], [5.21, 6.528, 7.509], [1.138, 7.859, 9.94], [8.15, 3.155, 11.708], [7.77, 8.082, 8.002], [5.332, 7.185, 10.79], [9.312, 6.677, 9.775], [9.162, 8.438, 5.754], [3.307, 0.58, 7.882], [7.928, 6.797, 8.958], [9.553, 3.808, 12.204], [7.034, 4.262, 11.333], [0.934, 4.253, 5.976], [3.477, 4.92, 16.317], [4.21, 3.451, 8.768], [7.363, 0.909, 9.687], [3.53, 0.103, 11.499], [1.09, 9.25, 9.073], [5.053, 10.272, 11.517], [0.987, 2.714, 5.354], [4.604, 3.567, 10.358], [1.383, 4.032, 7.506], [1.86, 5.415, 5.343], [4.829, 0.07, 7.631], [1.113, 3.004, 9.952], [8.221, 10.092, 10.142], [2.594, 0.757, 6.427], [7.766, 3.491, 6.423], [7.574, 2.353, 13.036], [0.278, 0.039, 5.547], [2.464, 6.873, 5.813], [5.434, 8.653, 11.491], [0.528, 1.597, 7.736], [10.42, 7.204, 10.809], [1.073, 1.298, 6.206], [9.897, 1.671, 19.05], [8.737, 6.062, 13.503], [8.586, 5.212, 20.634], [2.375, 8.702, 24.363], [0.905, 8.705, 22.969], [9.922, 5.151, 19.13], [8.876, 8.713, 22.762], [2.377, 1.7, 24.362], [8.586, 8.701, 20.599], [10.03, 3.41, 21.08], [7.132, 5.191, 19.171], [1.23, 10.453, 24.783], [7.791, 0.061, 14.961], [2.376, 5.198, 24.36], [10.293, 3.451, 23.247], [4.626, 5.163, 19.08], [7.63, 5.204, 24.347], [3.674, 6.951, 24.732], [5.039, 6.952, 23.257], [3.338, 1.675, 20.663], [3.673, 10.451, 24.738], [10.036, 6.957, 21.038], [7.497, 6.978, 20.883], [4.698, 8.736, 19.189], [8.876, 1.702, 22.765], [4.765, 10.485, 21.083], [0.908, 5.201, 22.964], [5.037, 10.452, 23.259], [3.315, 5.207, 20.628], [7.18, 8.698, 19.054], [1.905, 8.738, 19.082], [2.21, 6.962, 20.84], [3.622, 8.706, 22.777], [2.221, 3.412, 20.846], [0.586, 6.521, 16.96], [7.5, 3.432, 20.925], [3.758, 0.123, 15.398], [6.152, 8.703, 22.963], [5.04, 3.451, 23.256], [0.735, 3.467, 19.428], [4.632, 1.708, 19.119], [6.154, 1.7, 22.97], [9.946, 8.751, 19.104], [10.295, 6.952, 23.245], [3.335, 8.699, 20.637], [8.927, 6.956, 24.715], [6.484, 10.45, 24.781], [7.629, 8.704, 24.348], [8.88, 5.204, 22.762], [6.002, 7.004, 19.427], [1.229, 3.452, 24.783], [8.925, 10.455, 24.725], [3.626, 1.699, 22.776], [10.009, 10.475, 21.108], [0.741, 10.416, 19.518], [2.204, 10.454, 20.93], [7.631, 1.701, 24.353], [10.291, 10.455, 23.25], [3.674, 3.448, 24.732], [5.983, 10.415, 19.368], [8.588, 1.7, 20.629], [6.154, 5.204, 22.962], [6.484, 3.456, 24.778], [1.232, 6.95, 24.778], [4.739, 6.925, 21.08], [8.924, 3.454, 24.718], [0.756, 6.953, 19.366], [3.626, 5.198, 22.776], [5.992, 3.468, 19.512], [0.908, 1.703, 22.968], [6.486, 6.954, 24.776], [7.475, 10.461, 20.814], [9.417, 0.076, 14.223], [5.742, 8.768, 14.83], [0.222, 4.998, 16.15], [5.784, 3.546, 17.356], [5.846, 1.882, 14.998], [10.291, 1.344, 15.058], [1.91, 1.638, 19.014], [0.818, 3.585, 17.084], [3.29, 2.245, 16.867], [4.736, 3.454, 21.116], [5.931, 0.021, 17.104], [1.894, 5.189, 19.125], [5.492, 10.409, 15.371], [9.63, 0.385, 12.367], [6.023, 5.213, 15.192], [8.991, 4.833, 16.25], [7.787, 7.294, 15.394], [1.925, 1.909, 11.804], [5.759, 6.806, 17.324], [8.118, 2.303, 16.729], [5.178, 5.178, 16.712], [0.482, 4.878, 14.289], [10.071, 9.046, 14.662], [7.166, 1.747, 19.055]]}, "structure_after_r2SCAN": {"cell_angstrom": [10.5, 10.5, 30.0], "elements": "O O Si O Si O Si O O O O Si O Si O O Si O O O O O O Si O O O O Si O O O Si Si Si O O Si O O Si O Si O O Si Si O O Si O Si Si O Si Si O O O O O O O O O O O Si O O Si Si O O Hf Hf O O O Hf Hf O O O O Hf Hf O Hf O Hf Hf O O O O O O O Hf Hf O O O O O O O O O Hf Hf O O O Hf Hf O O Hf O Hf O O O O Hf O Hf Hf O Hf Hf O O O O O Hf O Hf O O O W O W O O O O O Ba O O O W O O O Ba Ba O Ba W O O O", "tags": "000011001110110101010000001100001000010110110011101011110100011001001010111221221112122122212111212211112111122112121222212221112221122212121221111111111111111111111111", "positions_angstrom": [[2.664, 7.051, 7.433], [5.564, 3.476, 7.905], [6.219, 0.589, 6.935], [2.446, 10.055, 8.845], [5.422, 4.283, 11.528], [5.898, 0.587, 10.293], [6.163, 3.412, 6.404], [1.375, 8.033, 5.4], [5.645, 0.44, 12.853], [6.716, 6.798, 10.002], [9.708, 8.386, 11.594], [8.824, 4.387, 7.222], [5.064, 5.856, 11.755], [5.989, 2.007, 13.319], [7.292, 1.156, 8.047], [0.388, 6.011, 11.781], [5.41, 6.345, 5.911], [4.08, 7.173, 9.745], [6.736, 7.254, 5.601], [0.285, 10.273, 10.093], [0.376, 8.959, 7.652], [8.032, 5.595, 7.902], [9.531, 3.603, 8.462], [0.558, 3.048, 8.484], [3.46, 4.846, 8.483], [6.916, 9.828, 6.2], [5.068, 3.208, 12.738], [8.164, 2.066, 10.426], [0.179, 8.973, 6.054], [4.008, 6.889, 5.217], [3.392, 2.081, 8.505], [5.607, 4.732, 5.587], [9.899, 5.211, 12.824], [7.649, 8.38, 6.392], [3.836, 6.4, 8.36], [9.908, 4.815, 6.082], [5.872, 1.86, 5.938], [9.528, 9.874, 11.024], [5.21, 6.528, 7.509], [1.16, 7.857, 9.924], [8.128, 3.113, 11.658], [7.77, 8.082, 8.002], [5.342, 7.16, 10.772], [9.33, 6.679, 9.728], [9.162, 8.438, 5.754], [3.307, 0.58, 7.882], [7.931, 6.794, 8.949], [9.543, 3.75, 12.101], [7.018, 4.219, 11.277], [0.934, 4.253, 5.976], [3.042, 4.672, 15.978], [4.21, 3.451, 8.768], [7.368, 0.866, 9.666], [3.514, 0.044, 11.385], [1.091, 9.25, 9.07], [5.036, 10.232, 11.416], [0.987, 2.714, 5.354], [4.599, 3.56, 10.341], [1.383, 4.032, 7.506], [1.86, 5.415, 5.343], [4.829, 0.07, 7.631], [1.129, 2.994, 9.942], [8.207, 10.041, 10.132], [2.594, 0.757, 6.427], [7.766, 3.491, 6.423], [7.548, 2.317, 12.989], [0.278, 0.039, 5.547], [2.464, 6.873, 5.813], [5.46, 8.636, 11.44], [0.528, 1.597, 7.736], [10.439, 7.178, 10.768], [1.073, 1.298, 6.206], [9.435, 1.476, 18.736], [8.648, 6.006, 13.305], [8.12, 4.998, 20.297], [1.876, 8.485, 24.037], [0.405, 8.488, 22.643], [9.458, 4.913, 18.783], [8.376, 8.496, 22.436], [1.878, 1.483, 24.036], [8.116, 8.483, 20.273], [9.541, 3.2, 20.759], [6.681, 4.971, 18.817], [0.73, 10.236, 24.458], [7.617, -0.114, 14.842], [1.877, 4.981, 24.034], [9.793, 3.234, 22.921], [4.165, 4.95, 18.739], [7.13, 4.987, 24.021], [3.175, 6.734, 24.407], [4.54, 6.736, 22.931], [2.861, 1.458, 20.351], [3.174, 10.234, 24.412], [9.546, 6.736, 20.703], [7.015, 6.758, 20.55], [4.238, 8.526, 18.874], [8.376, 1.486, 22.439], [4.276, 10.27, 20.758], [0.408, 4.984, 22.638], [4.538, 10.235, 22.934], [2.854, 5.0, 20.312], [6.725, 8.483, 18.721], [1.453, 8.54, 18.763], [1.741, 6.762, 20.53], [3.122, 8.489, 22.451], [1.749, 3.198, 20.551], [0.261, 6.413, 16.786], [7.018, 3.225, 20.606], [3.521, 0.085, 14.864], [5.652, 8.487, 22.638], [4.541, 3.235, 22.931], [0.286, 3.252, 19.143], [4.175, 1.495, 18.815], [5.654, 1.484, 22.644], [9.485, 8.542, 18.783], [9.795, 6.736, 22.92], [2.863, 8.495, 20.317], [8.427, 6.739, 24.389], [5.984, 10.234, 24.456], [7.129, 8.487, 24.023], [8.38, 4.988, 22.436], [5.531, 6.801, 19.107], [0.73, 3.236, 24.458], [8.425, 10.238, 24.399], [3.126, 1.482, 22.45], [9.522, 10.262, 20.775], [0.276, 10.207, 19.202], [1.715, 10.241, 20.621], [7.132, 1.484, 24.027], [9.792, 10.238, 22.924], [3.174, 3.231, 24.407], [5.522, 10.202, 19.058], [8.113, 1.486, 20.317], [5.654, 4.987, 22.637], [5.985, 3.239, 24.452], [0.732, 6.733, 24.452], [4.26, 6.704, 20.75], [8.425, 3.237, 24.392], [0.311, 6.762, 19.059], [3.126, 4.982, 22.45], [5.524, 3.247, 19.203], [0.408, 1.487, 22.642], [5.986, 6.738, 24.45], [6.994, 10.241, 20.499], [9.292, -0.159, 14.229], [5.491, 8.66, 14.493], [-0.036, 4.876, 15.968], [5.317, 3.325, 17.065], [5.746, 1.767, 14.886], [10.185, 1.007, 15.181], [1.454, 1.427, 18.71], [0.44, 3.383, 16.843], [2.856, 1.973, 16.595], [4.253, 3.248, 20.789], [5.466, -0.192, 16.821], [1.438, 4.978, 18.837], [5.238, 10.294, 15.048], [9.581, 0.288, 12.397], [5.658, 4.993, 14.956], [8.731, 4.719, 15.905], [7.408, 7.058, 15.186], [1.819, 1.744, 11.758], [5.277, 6.61, 17.014], [7.87, 2.228, 16.56], [4.729, 4.956, 16.436], [0.386, 4.801, 14.152], [9.851, 8.765, 14.626], [6.71, 1.536, 18.745]]}, "run_times": ["melt and quench of 2 cells with the learned potential PET-MAD, 64 runs (168 atoms): 2,217 to 6,016 s each on 4 vCPUs (AMD EPYC, Intel Xeon).", "r²SCAN relaxation, 128 runs (168 atoms): 144 to 1,282 s each on 16 vCPUs (AMD EPYC, Intel Xeon).", "HSE06 single point, 4 runs (168 atoms): 447 to 1,241 s each on 16 vCPUs (AMD EPYC, Intel Xeon)."]}